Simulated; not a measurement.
{"formula": "TiNbZnSn", "space_group": "Pmmm", "property": "Mössbauer parameters", "of": {"nucleus": "119Sn"}, "method": {"name": "r²SCAN", "program": "dft", "known_error": "In our tests its isomer shifts missed 27 measured ones by 0.12 mm/s on average, and its splittings were typically a quarter off, and too large for tin(II)."}, "notes": ["The parameters are for atoms at rest. Velocities are for the γ ray of 23.87 keV. The splitting has the sign of eQVzz, for the excited level's tabulated quadrupole moment Q of −132 mb (Stone, IAEA, INDC(NDS)-0833, 2021).", "The isomer shift is against CaSnO₃ or SnO₂, from the density at the nucleus by a straight line that is fitted to the measured shifts of 27 sites. How well it ranks similar crystals hasn't been tested.", "Spin–orbit coupling is left out, which can move the gradients at and beside Sn. In our tests it moved some heavy elements' by next to nothing, and Bi's in Bi₂Se₃ by over half."], "values": {"sites": {"Sn": {"isomer_shift_mm_per_s": 1.52, "quadrupole_splitting_mm_per_s": 1.15, "Vzz_1e21_V_per_m2": -13.8, "asymmetry": 0.15, "Vzz_axis": "along c"}}}, "structure": {"cell": {"a": 3.96, "b": 4.058, "c": 4.308}, "sites": [["Ti", "1a", 0, 0, 0], ["Nb", "1f", 0.5, 0.5, 0], ["Zn", "1g", 0, 0.5, 0.5], ["Sn", "1d", 0.5, 0, 0.5]], "relaxed_in": "r²SCAN", "starting_structure": "a calculated one from the Alexandria database"}, "ground_state": {"method": "r²SCAN", "program": "dft", "energy_above_hull_meV_per_atom": 77, "magnetic_order": "none"}, "notes_on_the_results": {"notes": ["By Löwdin's projections, Sn's valence shell holds 1.37 s and 3.37 p electrons, of which the p orbital along the axis of Vzz holds 1.15 electrons, and the two across it 1.11 each on average. These counts move charge from anions to cations, so they compare only between sites with like neighbours, and to about 0.03 electron. In our tests an imbalance of under 0.2 electron followed the gradient poorly. In a few test crystals an s electron was worth about +3.6 mm/s of shift, and a p electron −0.4."]}, "run_times": {"this_property": ["r²SCAN single point with electric field gradients, 2 runs (4 atoms): 12 s (5,760 k-points) and 24 s (13,832 k-points) on 16 vCPUs (AMD EPYC).", "r²SCAN single point (4 atoms, 2,904 k-points): 26 s on 4 vCPUs (AMD EPYC).", "Together these used 11 vCPU-minutes."]}}